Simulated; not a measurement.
{"property": "hyperfine couplings of a paramagnetic defect, as ESR and ENDOR would see them", "host": "α-Al₂O₃", "formula": "Al2O3", "defect": "Hf on a site of Al next to an interstitial O", "symbol": "Hf_Al–O_i", "charge": 0, "spin_S": "1/2", "method": "Every coupling is calculated by DFT, and not measured, in the plane-wave PAW program VASP 6.6.1 (a patched build), with the tensors as in Szász, Hornos, Marsman and Gali (Phys. Rev. B 88, 075202). Each is under its method's name: the screened hybrid HSE06; DD-PBE0, an unscreened hybrid with a share of 1/ε∞ = 0.322 of exact exchange (with ε∞ from r²SCAN in our DFT code); the meta-GGA r²SCAN; or the GGA PBEsol. With less exact exchange a trapped carrier tends to spread further. The cell has 190 sites, on r²SCAN's lattice from our DFT code, with the Γ point alone, a cutoff of 400 eV and the PAW files Al_GW, Hf_sv and O. The starting structure and the spin came from an earlier search over sites, shapes and spins, in r²SCAN and HSE06 in our DFT code. HSE06 relaxed it at that spin, aiming at forces under 0.05 eV/Å. Each method was then made self-consistent at that one structure and spin, from HSE06's orbitals. The contact term includes VASP's perturbative term for the core's polarisation at O, which VASP finds with a GGA's potential in every method. It leaves out the frozen core's polarisation at Al and Hf. No quadrupole coupling is given for Hf, as the field gradient there depends too much on the PAW file or on spin–orbit coupling. The calculation is scalar-relativistic, with no spin–orbit coupling, and so has no g shift and no orbital term. It has no vibrations either. Nuclear spins, moments and abundances are from EasySpin's table, after Stone (IAEA INDC(NDS)-0658 and 0650).", "lab_check": "For nuclei other than transition-metal guests' own, the method passed its check against 73 measured couplings of 45 centres: HSE06's median error in a coupling's size was 7%, with 65 within 30%. DD-PBE0's was 7%, r²SCAN's 10% and PBEsol's 19%. HSE06's median error in 16 measured quadrupole couplings' sizes was 8%, and 58 of 71 centres had the point group of their source's model. Signs weren't checked, and many of the measured values were read from abstracts or from others' tables. Another 8 measured centres have no finished calculation.", "known_error": "In tests in HSE06 on a few centres, the largest coupling of the atom with the most spin changed by up to 7% in a cell twice as large (5 centres, in SiC, AlN, Si₃N₄ and HfO₂), by up to 3% with a higher cutoff and finer grids (9 centres), and by under 1% when relaxed further (10). In the first two of those tests, weaker couplings changed by up to 11% and 6%. All of those were at the Γ point. For five more centres in smaller cells of InGaZnO₄, In₂O₃ and ZnO, three of them at a mean-value point, the higher cutoff and finer grids changed none by over 4%. In narrower gaps the spin reaches further, and the errors are larger: for Se⁺ in Si, in PBEsol, 512 sites on a mesh changed the nearest Si's coupling by about 20%, and a weaker one by over a factor of two. Each PAW file was tested on a few small radicals or free ions, against all-electron X2C in PySCF in the same functional, with the coupling's operator by our own code. Each isotope below has VASP's error in a for the worst test with s-like spin, and for the worst with pure p or d spin, whose a comes from polarisation alone, where there was such a test. Those errors are percentages of the all-electron HSE06 value, and a positive one lies on the side away from zero. With p or d spin, much of r²SCAN's and PBEsol's difference from HSE06 in a is this error in the core's treatment, so b and the atoms' spins compare the functionals more fairly. The field gradients weren't tested in that way. Quadrupole couplings of B, Zn, Ga, Ge and In may be somewhat off. Searching 61 defects again, with three times the random moves, found a lower state at 7 of their 183 stable charges (4%).", "definitions": "Couplings are for H = S·A·I, with the state's whole spin S, and include the sign of the isotope's magnetic moment. The isotropic part a is the contact term. The axial part b is half of the dipolar principal value of largest size, so an axial tensor has a + 2b along its axis and a − b across it. At g = 2, 28.0 MHz splits a line by 1 mT. Vzz is the electric field gradient's principal value of largest size, and η is |Vxx − Vyy|/|Vzz|. In the methods other than HSE06, b and Vzz are from the principal values whose axes lie nearest to HSE06's. An atom's spin is the net spin, in electrons, of all the space that is nearer to it than to any other atom, so a vacancy's is shared among its neighbours. The parts by angular momentum are those within its PAW sphere, which misses much of a diffuse orbital and can take in some of a neighbour's. Places are in Å from the defect's middle. They and the axes are in the Cartesian frame of the primitive cell below. A small v is a vacancy.", "notes": ["In the search this charge was never the lowest, at any Fermi level in the gap, so it would be seen only out of equilibrium, as after light or irradiation.", "The quadrupole coupling of Al may be somewhat too small, through its PAW file."], "structure_in_HSE06": {"in_words": "One O lies between the sites, with 4 O at 1.88 to 2.42 Å, 3 Al at 1.89 to 2.40 Å and 1 Hf at 2.08 Å. One Hf lies on a 6-fold site of Al, with 7 O at 2.00 to 2.21 Å. Those two atoms are 2.08 Å apart. Of the host's other atoms, these have drawn apart: Al–O from 1.97 to 2.58 Å.", "atoms_as_element_x_y_z_spin": ["O -0.06 0.42 -0.95 0.40", "Hf 0.06 -0.42 0.95 0.02", "O -1.15 1.04 -2.34 0.53", "Al 0.08 -0.49 -2.60 -0.01", "Al 0.13 2.26 -0.48 -0.01", "O 0.88 -2.11 0.28 0.00", "O 1.25 1.14 0.56 0.03", "O -1.87 -0.46 0.39 0.00", "O -0.72 0.78 2.53 0.00", "O 1.57 -0.48 2.54 0.00", "O -0.66 -1.81 2.51 0.00", "O 1.84 -0.66 -1.85 0.00", "Al -2.41 0.86 -1.02 -0.01", "O 1.51 2.22 -1.83 0.00", "O -1.58 2.09 0.32 0.00"]}, "spin_on_all_atoms_by_element": {"HSE06": {"Al": -0.02, "Hf": 0.02, "O": 1.0}, "DD-PBE0": {"Al": -0.02, "Hf": 0.02, "O": 1.01}, "r²SCAN": {"Al": -0.02, "Hf": 0.02, "O": 1.0}, "PBEsol": {"Al": -0.01, "Hf": 0.02, "O": 0.99}}, "isotopes": {"¹⁷O": {"I": "5/2", "γ/2π_MHz/T": -5.774, "Q_barn": -0.0256, "natural_abundance_percent": 0.038, "tests_on_radicals": {"with s-like spin": {"all_electron_a_in_HSE06_MHz": -275, "VASP's_error_percent": {"HSE06": 3, "r²SCAN": 15, "PBEsol": 6}}, "with pure p spin": {"all_electron_a_in_HSE06_MHz": -58.8, "VASP's_error_percent": {"HSE06": 5, "r²SCAN": 69, "PBEsol": 19}}, "VASP's_error_in_b_in_HSE06_percent": 2}}, "¹⁷⁷Hf": {"I": "7/2", "γ/2π_MHz/T": 1.728, "Q_barn": 3.37, "natural_abundance_percent": 18.6, "tests_on_radicals": {"with pure d spin": "none", "with s-like spin": {"all_electron_a_in_HSE06_MHz": 511, "VASP's_error_percent": {"HSE06": 10, "r²SCAN": 10, "PBEsol": 12}}, "VASP's_error_in_b_in_HSE06_percent": -7}}, "²⁷Al": {"I": "5/2", "γ/2π_MHz/T": 11.103, "Q_barn": 0.1466, "natural_abundance_percent": 100.0, "tests_on_radicals": {"with s-like spin": {"all_electron_a_in_HSE06_MHz": 640, "VASP's_error_percent": {"HSE06": -1, "r²SCAN": -5, "PBEsol": 0}}, "with pure p spin": {"all_electron_a_in_HSE06_MHz": -118, "VASP's_error_percent": {"HSE06": 4, "r²SCAN": 11, "PBEsol": -4}}, "VASP's_error_in_b_in_HSE06_percent": 0}}}, "about_the_shells": "No symmetry was imposed on the runs. The approximate point group has those of the crystal's operations that keep the nearby atoms within 0.07 Å (0.2 Å in a flexible network, if its bonds match), and the main spins and their couplings within 15%, in HSE06 or on a mesh if one was run. Spins and tensors are averaged over it, since the supercell and its k-point often have less symmetry than the defect. Where they split like nuclei by more than that, the group found is too low. A shell is the nuclei of one element that lie about as far from the defect's middle and whose principal values match within about 5% of the largest, by symmetry or by chance. Its values are their mean, and its place, neighbours and axis are those of one of them. Only the defect's own atoms, those with the most spin and the most strongly coupled are given, and none that lies nearly as close to the defect's image in the next cell. The values are for one frozen structure, whose spin can be gathered on fewer atoms than ESR finds. A real centre that hops or tunnels between like distortions shows their average, and one on another of the host's sites may differ.", "approximate_point_group": "C1", "shells": [{"nucleus": "¹⁷O", "count": 1, "role": "the defect's own", "place_Å": "-0.06 0.42 -0.95", "from_the_nearest_atom_with_the_most_spin_Å": 1.88, "neighbours": "2 O at 1.88 to 2.12 Å, 2 Al at 1.89 to 1.91 Å and 1 Hf at 2.08 Å", "spin_on_each_atom": {"HSE06": 0.4, "DD-PBE0": 0.4, "r²SCAN": 0.398, "PBEsol": 0.39}, "spin_in_its_sphere_in_HSE06": {"s": 0.016, "p": 0.348}, "isotropic_a_MHz": {"HSE06": -115, "DD-PBE0": -122, "r²SCAN": -130, "PBEsol": -92.1}, "core's_part_of_a_in_HSE06_MHz": 57.7, "axial_b_MHz": {"HSE06": -69.5, "DD-PBE0": -69.8, "r²SCAN": -69.4, "PBEsol": -65.8}, "principal_values_in_HSE06_MHz": [-254, -45.9, -45.0], "axis_of_b_in_HSE06": "0.76 -0.20 0.62", "quadrupole_coupling_eQVzz/h_MHz": {"HSE06": -6.1, "DD-PBE0": -6.13, "r²SCAN": -6.01, "PBEsol": -5.67}, "η_in_HSE06": 0.49}, {"nucleus": "¹⁷⁷Hf", "count": 1, "role": "the defect's own", "place_Å": "0.06 -0.42 0.95", "from_the_nearest_atom_with_the_most_spin_Å": 3.8, "neighbours": "7 O at 2.00 to 2.21 Å", "spin_on_each_atom": {"HSE06": 0.017, "DD-PBE0": 0.016, "r²SCAN": 0.018, "PBEsol": 0.02}, "spin_in_its_sphere_in_HSE06": {"s": 0.001, "p": 0.002, "d": 0.017}, "isotropic_a_MHz": {"HSE06": 22.8, "DD-PBE0": 23.3, "r²SCAN": 20.9, "PBEsol": 20.2}, "axial_b_MHz": {"HSE06": 4.0, "DD-PBE0": 3.98, "r²SCAN": 3.82, "PBEsol": 4.1}, "principal_values_in_HSE06_MHz": [30.8, 19.4, 18.3], "axis_of_b_in_HSE06": "0.03 -0.17 0.99"}, {"nucleus": "¹⁷O", "count": 1, "role": "the one with the most spin in HSE06", "place_Å": "-1.15 1.04 -2.34", "neighbours": "3 Al at 1.84 to 1.98 Å and 1 O at 1.88 Å", "spin_on_each_atom": {"HSE06": 0.527, "DD-PBE0": 0.541, "r²SCAN": 0.509, "PBEsol": 0.478}, "spin_in_its_sphere_in_HSE06": {"s": 0.011, "p": 0.465}, "isotropic_a_MHz": {"HSE06": -61.5, "DD-PBE0": -66.8, "r²SCAN": -88.1, "PBEsol": -41.6}, "core's_part_of_a_in_HSE06_MHz": 78.5, "axial_b_MHz": {"HSE06": -92.3, "DD-PBE0": -94.8, "r²SCAN": -89.6, "PBEsol": -81.8}, "principal_values_in_HSE06_MHz": [-246, 31.2, 30.6], "axis_of_b_in_HSE06": "0.55 -0.31 0.78", "quadrupole_coupling_eQVzz/h_MHz": {"HSE06": -6.53, "DD-PBE0": -6.83, "r²SCAN": -6.13, "PBEsol": -5.38}, "η_in_HSE06": 0.59}, {"nucleus": "¹⁷O", "count": 1, "place_Å": "-1.61 2.41 -4.09", "from_the_nearest_atom_with_the_most_spin_Å": 2.27, "neighbours": "4 Al at 1.86 to 1.98 Å", "spin_on_each_atom": {"HSE06": 0.036, "DD-PBE0": 0.034, "r²SCAN": 0.041, "PBEsol": 0.046}, "spin_in_its_sphere_in_HSE06": {"s": 0.003, "p": 0.03}, "isotropic_a_MHz": {"HSE06": -21.4, "DD-PBE0": -21.7, "r²SCAN": -23.9, "PBEsol": -20.7}, "core's_part_of_a_in_HSE06_MHz": 4.94, "axial_b_MHz": {"HSE06": -6.58, "DD-PBE0": -6.31, "r²SCAN": -7.37, "PBEsol": -7.82}, "principal_values_in_HSE06_MHz": [-34.6, -14.8, -14.8], "axis_of_b_in_HSE06": "0.05 -0.68 0.73", "quadrupole_coupling_eQVzz/h_MHz": {"HSE06": 2.1, "DD-PBE0": 2.12, "r²SCAN": 1.97, "PBEsol": 1.87}, "η_in_HSE06": 0.63}, {"nucleus": "²⁷Al", "count": 1, "place_Å": "0.08 -0.49 -2.60", "from_the_nearest_atom_with_the_most_spin_Å": 1.98, "neighbours": "7 O at 1.88 to 2.12 Å", "spin_on_each_atom": {"HSE06": -0.006, "DD-PBE0": -0.007, "r²SCAN": -0.005, "PBEsol": -0.003}, "spin_in_its_sphere_in_HSE06": {"s": -0.003, "p": -0.003}, "isotropic_a_MHz": {"HSE06": -26.5, "DD-PBE0": -28.9, "r²SCAN": -22.2, "PBEsol": -19.0}, "axial_b_MHz": {"HSE06": -0.82, "DD-PBE0": -0.76, "r²SCAN": -0.84, "PBEsol": -1.02}, "principal_values_in_HSE06_MHz": [-28.1, -26.0, -25.2], "axis_of_b_in_HSE06": "0.74 0.62 -0.26", "quadrupole_coupling_eQVzz/h_MHz": {"HSE06": -2.3, "DD-PBE0": -2.34, "r²SCAN": -2.18, "PBEsol": -2.11}, "η_in_HSE06": 0.92}, {"nucleus": "¹⁷O", "count": 1, "place_Å": "1.25 1.14 0.56", "from_the_nearest_atom_with_the_most_spin_Å": 3.77, "neighbours": "3 Al at 1.79 to 1.99 Å and 1 Hf at 2.00 Å", "spin_on_each_atom": {"HSE06": 0.032, "DD-PBE0": 0.029, "r²SCAN": 0.038, "PBEsol": 0.045}, "spin_in_its_sphere_in_HSE06": {"s": 0.001, "p": 0.027}, "isotropic_a_MHz": {"HSE06": -9.96, "DD-PBE0": -10.1, "r²SCAN": -11.9, "PBEsol": -8.71}, "core's_part_of_a_in_HSE06_MHz": 4.72, "axial_b_MHz": {"HSE06": -6.24, "DD-PBE0": -5.77, "r²SCAN": -7.32, "PBEsol": -8.2}, "principal_values_in_HSE06_MHz": [-22.4, -3.74, -3.7], "axis_of_b_in_HSE06": "0.34 0.49 0.80", "quadrupole_coupling_eQVzz/h_MHz": {"HSE06": 2.58, "DD-PBE0": 2.66, "r²SCAN": 2.49, "PBEsol": 2.25}, "η_in_HSE06": 0.16}, {"nucleus": "²⁷Al", "count": 1, "place_Å": "-2.41 0.86 -1.02", "from_the_nearest_atom_with_the_most_spin_Å": 1.84, "neighbours": "6 O at 1.84 to 2.00 Å", "spin_on_each_atom": {"HSE06": -0.008, "DD-PBE0": -0.009, "r²SCAN": -0.007, "PBEsol": -0.004}, "spin_in_its_sphere_in_HSE06": {"s": -0.002, "p": -0.003, "d": -0.001}, "isotropic_a_MHz": {"HSE06": -15.8, "DD-PBE0": -17.1, "r²SCAN": -13.7, "PBEsol": -11.6}, "axial_b_MHz": {"HSE06": 1.01, "DD-PBE0": 0.99, "r²SCAN": 0.91, "PBEsol": 1.02}, "principal_values_in_HSE06_MHz": [-16.8, -16.8, -13.8], "axis_of_b_in_HSE06": "0.70 0.12 -0.70", "quadrupole_coupling_eQVzz/h_MHz": {"HSE06": 4.24, "DD-PBE0": 4.24, "r²SCAN": 4.13, "PBEsol": 4.2}, "η_in_HSE06": 0.4}, {"nucleus": "²⁷Al", "count": 1, "place_Å": "0.03 2.26 -3.22", "from_the_nearest_atom_with_the_most_spin_Å": 1.91, "neighbours": "6 O at 1.83 to 2.03 Å", "spin_on_each_atom": {"HSE06": -0.004, "DD-PBE0": -0.004, "r²SCAN": -0.004, "PBEsol": -0.003}, "spin_in_its_sphere_in_HSE06": {"s": -0.001, "p": -0.002, "d": -0.001}, "isotropic_a_MHz": {"HSE06": -11.9, "DD-PBE0": -12.4, "r²SCAN": -12.1, "PBEsol": -10.9}, "axial_b_MHz": {"HSE06": 0.86, "DD-PBE0": 0.85, "r²SCAN": 0.77, "PBEsol": 0.84}, "principal_values_in_HSE06_MHz": [-13.0, -12.6, -10.2], "axis_of_b_in_HSE06": "0.61 0.68 -0.41", "quadrupole_coupling_eQVzz/h_MHz": {"HSE06": 4.83, "DD-PBE0": 4.87, "r²SCAN": 4.63, "PBEsol": 4.7}, "η_in_HSE06": 0.82}], "agreement_between_methods": {"about": "Each is against HSE06. The overlap is 1 − Σ|s − s′|/Σ(|s| + |s′|) over all atoms, and is 1 where their spins are the same. The counts and the mean are over the shells above that have a principal value of 5 MHz or more in HSE06, and the mean is of the changes' sizes, in the principal value whose axis lies nearest to that of HSE06's largest.", "DD-PBE0": {"overlap_of_the_atoms'_spins": 0.99, "shells_with_the_same_sign_of_a": "8 of 8", "same_strongest_shell": true, "mean_change_in_the_largest_principal_value_percent": 4}, "r²SCAN": {"overlap_of_the_atoms'_spins": 0.98, "shells_with_the_same_sign_of_a": "8 of 8", "same_strongest_shell": true, "mean_change_in_the_largest_principal_value_percent": 10}, "PBEsol": {"overlap_of_the_atoms'_spins": 0.94, "shells_with_the_same_sign_of_a": "8 of 8", "same_strongest_shell": true, "mean_change_in_the_largest_principal_value_percent": 14}}, "host_crystal": {"space_group": "R-3c", "primitive_cell_Å": ["-4.7596 0.0000 0.0000", "2.3798 -4.1219 0.0000", "-2.3798 1.3740 4.3321"], "supercell_matrix": [[-2, -3, -1], [0, 2, -1], [3, 0, -1]], "nearest_image_Å": 12.7}, "run_times": ["a rough start in PBEsol or PBEsol+U, an HSE06 relaxation, and the couplings in HSE06 and then in the three other methods, in VASP (191 atoms): 4,045 s on 16 vCPUs (Intel Xeon)."]}